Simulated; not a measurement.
{"formula": "C2PN3Cl4", "space_group": "Cmcm", "property": "effective masses", "method": {"name": "r²SCAN+rVV10 without spin–orbit coupling or phonons, as the bare bands' conductivity masses, averaged over each edge's carriers at 300 K", "program": "The DFT code and BoltzTraP2 26.3.1", "known_error": "We have no test on crystals of molecules or on bands as narrow as its electrons', whose masses depend strongly on the functional, and whose real carriers often hop as small polarons."}, "notes": ["A carrier's mass is the harmonic mean over directions.", "The distance to the next band is the least at one k-point, among the states within 0.1 eV of the edge.", "Coordinates of k are in the reciprocal axes of the conventional cell.", "The remaining notes are on the crystal's structure and ground state.", "In a crystal of molecules, the gap in r²SCAN+rVV10 was typically 35 to 45% narrower than by G₀W₀ in our tests."], "values": {"electron_mass_mₑ": 6.0, "electron_masses_by_direction_mₑ": {"along c": 3.9, "along b": 6.6, "along a": 10}, "electron_density_of_states_mass_mₑ": 8.7, "effective_density_of_conduction_states_at_300_K_per_cm3": 6.4e+20, "conduction_bottom_at": "near k = (0, 1, 0.25)", "distance_to_the_next_conduction_band_eV": 0.0, "hole_mass_mₑ": 2.1, "hole_masses_by_direction_mₑ": {"along b": 0.86, "along a": 7.1, "along c": 8.1}, "hole_density_of_states_mass_mₑ": 3.6, "effective_density_of_valence_states_at_300_K_per_cm3": 1.7e+20, "valence_top_at": "zone-boundary point k = (0, 1, 0)", "distance_to_the_next_valence_band_eV": 0.0}, "structure": {"cell": {"a": 6.929, "b": 12.792, "c": 8.566}, "sites": [["C", "8f", 0, 0.2202, 0.1181], ["P", "4c", 0, 0.0486, 0.25], ["N", "4c", 0, 0.2754, 0.25], ["N", "8f", 0, 0.1195, 0.0938], ["Cl", "8f", 0, 0.298, 0.5488], ["Cl", "8g", 0.2263, 0.9547, 0.25]], "relaxed_in": "r²SCAN+rVV10", "starting_structure": "a calculated one from the Materials Project"}, "ground_state": {"method": "r²SCAN+rVV10", "program": "dft", "energy_above_hull_meV_per_atom": 161, "magnetic_order": "none"}, "run_times": {"this_property": ["r²SCAN+rVV10 single point with band energies, 6 runs (20 atoms, 32 k-points): from 8 s (bands at 185 k-points) to 22 s (bands at 320 k-points) on 16 vCPUs (AMD EPYC), summing to 90 s.", "r²SCAN+rVV10 single point with band energies (20 atoms, 32 k-points, bands at 1 k-point): 10 s on 4 vCPUs (AMD EPYC).", "BoltzTraP2, band interpolation and Boltzmann transport (20 atoms, 7 bands, 537 irreducible k-points): 15 s on 4 vCPUs (AMD EPYC).", "Together these used 26 vCPU-minutes."]}}